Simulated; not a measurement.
{"formula": "SrInGaF6", "space_group": "P312", "property": "lattice thermal conductivity", "of": {"temperature_K": 300}, "method": {"name": "harmonic phonons by finite displacements in r²SCAN", "program": "Our DFT code for the forces and phonopy 4.13 for the interpolation, with our own scripts for the force constants and sums", "known_error": "In our tests of r²SCAN, 11 of 136 crystals with a measured structure had an imaginary mode, and in 7 crystals whose lowest mode was at 20i to 73i cm⁻¹, VASP's lay within 9 cm⁻¹ of it."}, "notes": ["The remaining notes are on the crystal's structure and ground state.", "The gap of a halide in r²SCAN is typically 25 to 35% too narrow, by our tests."], "caution": "Some of these results are doubtful; see the notes after them.", "values": {"conductivity_W_per_m_K": null}, "structure": {"cell": {"a": 5.924, "c": 5.395}, "sites": [["Sr", "1a", 0, 0, 0], ["In", "1d", "1/3", "2/3", 0.5], ["Ga", "1e", "2/3", "1/3", 0], ["F", "6l", 0.3961, 0.0721, 0.8014]], "relaxed_in": "r²SCAN", "starting_structure": "a calculated one from the Alexandria database"}, "ground_state": {"method": "r²SCAN", "program": "our DFT code", "energy_above_hull_meV_per_atom": 114, "magnetic_order": "none"}, "notes_on_the_results": {"notes": ["No conductivity was calculated, since the Boltzmann equation needs every phonon to be real.", "There are imaginary modes at 3 of the 4 wavevectors that were calculated. The lowest calculated mode is 39i cm⁻¹ at Γ. It has 58% of its kinetic energy on F, 26% on Sr and 12% on Ga. F moves furthest. So the crystal would distort at 0 K, unless zero-point motion prevents it. Heat can make such a structure stable, which harmonic phonons can't show."]}, "run_times": {"this_property": ["Our DFT code, r²SCAN single point, 47 runs: from 9 s (9 atoms, 96 k-points) to 43 s (18 atoms, 48 k-points) on 4 vCPUs, summing to 22 min.", "Our DFT code, r²SCAN DFPT permittivity and Born charges with their ground state (9 atoms, 80 k-points, further k-points of its own for the field's response): 8 s on 16 vCPUs (AMD EPYC).", "phonopy, phonon spectrum and thermal properties from given force constants (9 atoms): 4 s on 4 vCPUs (AMD EPYC).", "phonopy, phonon density of states from given force constants (9 atoms): 3 s on 4 vCPUs (AMD EPYC).", "Together these used 91 vCPU-minutes."]}}